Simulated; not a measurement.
{"formula": "La4ON3", "space_group": "Cmmm", "property": "relaxed structure and formation energy", "method": {"name": "r²SCAN", "program": "dft", "known_error": "On compounds other than oxides and halides in our tests, it missed measured formation enthalpies by 0.06 eV per atom and volumes by 1.6% on average. Its competing phases and elements may have used one too. Put on one zero, their energies agreed within 0.13 meV per atom in nine of ten, but about one magnetic run in fifty ended in another state."}, "notes": ["A learned potential took the relaxation's first steps, and DFT finished it. No distortion of lower symmetry was looked for, except any that an order of spins or orbitals brings, so the crystal may be unstable against one.", "The hull is built from a list of measured and predicted phases of these elements, in the same method. Most of those were relaxed by a learned potential and then loosely by DFT, which in a few left the potential's cell as it was.", "The states at the Fermi level are averaged over about 0.1 eV.", "A label such as La1 counts that element's sites, in the structure's order.", "The formation energy is relative to double hcp La, O₂ molecules and N₂ molecules.", "Our list of phases has no other structure of this formula, so none was compared."], "values": {"formation_energy_eV_per_atom": -1.973, "energy_above_hull_meV_per_atom": 0, "cohesive_energy_eV_per_atom": 6.09, "band_gap_eV": 0.0, "states_at_fermi_level_per_eV_per_atom": 0.2, "unenhanced_sommerfeld_coefficient_mJ_per_K2_per_mol_of_atoms": 0.46, "density_g_per_cm3": 7.0, "volume_Å3_per_atom": 18.19, "magnetic_order": "none", "dimensions_of_bonding": 3, "is_polar": false, "nearest_neighbours_Å": {"La–N": 2.61, "La–O": 2.64}, "neighbours": {"La1": "4 N (2 at 2.61 and 2 at 2.63 Å) and 2 O at 2.66 Å [LaN₄O₂ octahedron]", "La2": "5 N (1 at 2.62 and 4 at 2.63 Å) and 1 O at 2.64 Å [LaN₅O octahedron]", "O": "6 La (2 at 2.64 and 4 at 2.66 Å)", "N1": "6 La (4 at 2.61 and 2 at 2.62 Å)", "N2": "6 La at 2.63 Å"}, "shortest_distances_of_other_pairs_Å": {"La–La": 3.66}, "lowest_mixture_of_other_formulas": [{"formula": "La3ON2", "space_group": "Immm", "share_of_atoms": 0.5, "formation_energy_eV_per_atom": -2.111, "structure_is_from": "Alexandria"}, {"formula": "La6ON5", "space_group": "C2/m", "share_of_atoms": 0.5, "formation_energy_eV_per_atom": -1.834, "structure_is_from": "Alexandria"}], "energy_above_that_mixture_meV_per_atom": -1}, "structure": {"cell": {"a": 7.446, "b": 10.503, "c": 3.722}, "sites": [["La", "4g", 0.2457, 0, 0], ["La", "4j", 0, 0.249, 0.5], ["O", "2c", 0.5, 0, 0.5], ["N", "2d", 0, 0, 0.5], ["N", "4e", 0.25, 0.25, 0]], "relaxed_in": "r²SCAN", "before_relaxation": {"source": "a calculated one from the Alexandria database", "space_group": "Cmmm", "cell": {"a": 7.454, "b": 10.515, "c": 3.726}, "sites": [["La", "4g", 0.2455, 0, 0], ["La", "4j", 0, 0.2489, 0.5], ["O", "2c", 0.5, 0, 0.5], ["N", "2d", 0, 0, 0.5], ["N", "4e", 0.25, 0.25, 0]]}}, "notes_on_the_results": {"notes": ["Through its 2 O and 4 N, La1 shares edges with 12 La, and corners with 6 La (La–N/O–La 180°). Through its 1 O and 5 N, La2 shares edges with 12 La, and corners with 6 La (La–N/O–La 180°).", "The relaxed crystal is itself among the listed phases, one from Alexandria.", "No lower state came from starting with parallel spins."]}, "run_times": {"relaxation_and_ground_state": ["The learned potential PET-MAD, first guess at the structure, which DFT may not use (8 atoms): 17 s on 4 vCPUs (AMD EPYC).", "r²SCAN single point, 5 runs (8 atoms): from 8 s (240 k-points, light settings) to 19 s (600 k-points) on 4 vCPUs, summing to 69 s.", "r²SCAN relaxation (8 atoms, 250 k-points, 5 steps): 11 s on 16 vCPUs (AMD EPYC).", "r²SCAN single point with band energies (8 atoms, 324 k-points, bands at 247 k-points): 11 s on 16 vCPUs (AMD EPYC).", "Together these used 12 vCPU-minutes."]}}